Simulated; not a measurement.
{"formula": "FePt3Sb8", "space_group": "P2/m", "property": "magnetic moments under pressure", "method": {"name": "r²SCAN, from cells of slightly less and more volume with the shape and atoms relaxed, at 0 K", "program": "dft", "known_error": "In our tests of r²SCAN on three strongly magnetic metals, the net moment's fall with pressure was within 12% of the measured one in two of them, but three times too small in YFe₂, and in 29 crystals whose d ln m/d ln V was 1 or more, another meta-GGA found no magnetic order in half, and typically differed by a factor of two in the rest."}, "notes": ["The values leave out spin–orbit coupling.", "The remaining notes are on the crystal's structure and ground state.", "r²SCAN puts the magnetic metals Cr, Fe and Co too low in energy beside many of their compounds, so one that has been made can seem unstable, most of all where that element is among its competing phases.", "r²SCAN can give a metal moments that are too large, or that the real one lacks, and can choose the wrong order."], "structure": {"cell": {"a": 5.371, "b": 3.974, "c": 13.03, "beta": 89.63}, "sites": [["Fe", "1a", 0, 0, 0], ["Pt", "1c", 0, 0, 0.5], ["Pt", "2n", 0.5027, 0.5, 0.2487], ["Sb", "2m", 0.2064, 0, 0.3134], ["Sb", "2m", 0.2043, 0, 0.8246], ["Sb", "2n", 0.2806, 0.5, 0.0643], ["Sb", "2n", 0.2902, 0.5, 0.5671]], "relaxed_in": "r²SCAN", "starting_structure": "a calculated one, made by putting other elements into a structure from the Materials Project or the Crystallography Open Database and relaxing it with the learned potential PET-OMat"}, "values": {"log_moment_slope_with_log_volume": 3.75, "hydrostatic_bulk_modulus_GPa": 101}, "ground_state": {"method": "r²SCAN", "program": "dft", "energy_above_hull_meV_per_atom": 32, "magnetic_order": "antiferromagnetic"}, "notes_on_the_results": {"notes": ["With 2% less and more volume (steps of 0.02 in ln V), and the shape and atoms relaxed, in the same magnetic order, the pressure changes by +2.14 and −1.91 GPa, which is a bulk modulus of 101 GPa. Each 1% of volume changes a by 0.28%, b by 0.44% and c by 0.27%, and the angles too.", "The integral of the spin density's size, which is 0.18 μB per atom, changes by −6.79% when squeezed and by +8.21% when stretched, so d ln m/d ln V is 3.75."]}, "run_times": {"this_property": ["r²SCAN relaxation in a fixed cell, 9 runs (24 atoms, 162 k-points, spin-polarised): from 1.9 min (3 steps) to 3.7 min (4 steps) on 16 vCPUs (Intel Xeon), summing to 26 min."]}}